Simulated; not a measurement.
{"formula": "AuSCl5", "space_group": "P2_1/c", "property": "band gap", "method": {"name": "HSE06, without phonons or spin–orbit coupling, but for the values that name the coupling", "program": "dft", "known_error": ""}, "notes": ["HSE06's band edges were sought on its k-mesh, at points where the ground state's bands lie at or near their edges, and where its own levels pointed to a narrower gap. So a place that symmetry doesn't fix is usually taken from those bands, and is only rough.", "The change that spin–orbit coupling makes to the gap is from HSE06 made self-consistent with it.", "Coordinates of k are in the reciprocal axes of the conventional cell."], "structure": {"cell": {"a": 8, "b": 8.081, "c": 12.798, "beta": 116.1}, "sites": [["Au", "4e", 0.0896, 0.1739, 0.1554], ["S", "4e", 0.236, 0.2273, 0.0354], ["Cl", "4e", 0.0761, 0.617, 0.2399], ["Cl", "4e", 0.179, 0.6514, 0.5186], ["Cl", "4e", 0.2468, 0.024, 0.5457], ["Cl", "4e", 0.3559, 0.2096, 0.323], ["Cl", "4e", 0.506, 0.1667, 0.1209]], "relaxed_in": "r²SCAN+rVV10", "starting_structure": "a measured one from the Crystallography Open Database"}, "values": {"band_gap_eV": 2.9, "gap_type": "indirect", "valence_top_at": "near k = (0.25, 0, −0.03)", "conduction_bottom_at": "zone-boundary point k = (0.5, 0, 0)", "least_direct_gap_eV": 2.93, "least_direct_gap_at": "near k = (0.41, 0, 0.01)", "band_gap_with_spin_orbit_eV": 2.93, "gap_type_with_spin_orbit": "indirect, but nearly direct", "least_direct_gap_with_spin_orbit_eV": 2.95}, "ground_state": {"method": "r²SCAN+rVV10", "program": "dft", "energy_above_hull_meV_per_atom": 0, "band_gap_eV": 2.01, "band_gap_with_spin_orbit_eV": 2.01, "magnetic_order": "none"}, "notes_on_the_results": {"notes": ["At their nearest, the two edges' k-points lie 0.23 Å⁻¹ apart."]}, "run_times": {"this_property": ["HSE06 single point with band energies (28 atoms, 12 k-points, bands at 9 k-points): 49 s on 32 vCPUs (Intel Xeon).", "HSE06 single point with band energies (28 atoms, 6 k-points, bands at 5 k-points): 32 s on 16 vCPUs (AMD EPYC).", "HSE06+SOC single point with band energies (28 atoms, 6 k-points, bands at 5 k-points): 4.8 min on 32 vCPUs (Intel Xeon).", "Together these used 3.2 vCPU-hours."]}}